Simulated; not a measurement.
{"formula": "Rb3Mg2I2Br5", "space_group": "I4/mmm", "property": "refractive index and optical absorption", "method": {"name": "r²SCAN with spin–orbit coupling, by independent particles, with the shift that would give HSE06's gap without the coupling, and without excitons, local fields or phonons", "program": "dft", "known_error": "In our tests it missed 15 measured gaps of compounds of Tl, Pb or Bi by 0.4 eV on average, mostly too low, and eight refractive indices were 4% too high."}, "notes": ["Each transition is smeared by 0.1 eV, which limits how well an onset is placed.", "The onsets rest on HSE06's gap, which is too narrow in such halides, and leave out excitons, which lower a real edge and so take back part of that error. In our tests on five, that gap lay from 1.5 eV under the measured edge of absorption to 0.3 above it.", "The remaining notes are on the crystal's structure and ground state.", "The gap of a halide in r²SCAN+rVV10 is typically 25 to 35% too narrow, by our tests.", "With spin–orbit coupling a gap in r²SCAN+rVV10 is usually too narrow, so it needn't be nearer the real one than the gap without."], "values": {"refractive_index_at_long_wavelengths": 1.8, "electronic_permittivity": 3.24, "refractive_index_at_589_nm": 1.84, "refractive_index_at_589_nm_by_polarisation": {"across c": 1.83, "along c": 1.86}, "birefringence_at_long_wavelengths": 0.021, "birefringence_at_589_nm": 0.026, "abbe_number": 30, "onset_of_direct_absorption_at_1_per_μm_eV": 4.1, "onset_above_band_gap_eV": 0.23, "onset_of_direct_absorption_at_10_per_μm_eV": 5.83, "direct_absorption_at_589_nm_per_μm": 0, "efficiency_of_an_ideal_solar_cell_0.5_μm_thick_by_direct_absorption_percent": 0.0}, "structure": {"cell": {"a": 5.31, "c": 28.452}, "sites": [["Rb", "2a", 0, 0, 0], ["Rb", "4e", 0, 0, 0.1756], ["Mg", "4e", 0, 0, 0.4055], ["I", "4e", 0, 0, 0.304], ["Br", "2b", 0, 0, 0.5], ["Br", "8g", 0, 0.5, 0.0909]], "relaxed_in": "r²SCAN+rVV10", "starting_structure": "a calculated one from the Alexandria database"}, "ground_state": {"method": "r²SCAN+rVV10", "program": "dft", "energy_above_hull_meV_per_atom": 7, "magnetic_order": "none"}, "notes_on_the_results": {"notes": ["Every transition is moved up by 0.32 eV, which without the coupling would make the least direct gap 4.16 eV, as in HSE06. The coupling narrows r²SCAN's least direct gap by 0.30 eV, to 3.55 eV, which the shift makes 3.87 eV. The band gap is taken as 3.87 eV too, since the change in r²SCAN's would leave the one in HSE06 at 3.88 eV, above that direct gap.", "Some polarisation reaches 1 per μm at 4.04 eV, and at 4.57 eV all of them do, a spread of 0.53 eV. By axis, it is first reached at 4.57 eV across c and 4.04 eV along c.", "Up to 11 eV, the mean ε₂, smoothed by 0.1 eV, has peaks of 4.0 at 7.0 eV and 6.2 at 8.3 eV.", "Without the coupling, by the same functional and shift, absorption would reach 1 per μm at 4.32 eV, which is 0.23 eV above its band gap of 4.09 eV; the spread between polarisations would be 0.33 eV; the index at 589 nm would be 1.84; the Abbe number would be 30.3; a film's efficiency would be 0.0%."]}, "run_times": {"this_property": ["r²SCAN single point, 2 runs (12 atoms): 7 s (25 k-points) and 11 s (100 k-points) on 4 vCPUs (Intel Xeon).", "r²SCAN single point with band energies, 2 runs (12 atoms, 25 k-points): 7 s (bands at 7 k-points) and 12 s (bands at 30 k-points) on 4 vCPUs (Intel Xeon).", "HSE06 single point with band energies (12 atoms, 25 k-points, bands at 5 k-points): 9 s on 16 vCPUs (AMD EPYC).", "r²SCAN+SOC single point with band energies (12 atoms, 25 k-points, with a search for the band edges over many further k-points): 5 s on 16 vCPUs (AMD EPYC).", "r²SCAN+SOC single point with independent-particle optics (12 atoms, 49 k-points, 3,136-point k-mesh for the optics, 256 bands): 12 min on 16 vCPUs (Intel Xeon).", "r²SCAN single point with independent-particle optics (12 atoms, 49 k-points, 3,136-point k-mesh for the optics, 128 bands): 50 s on 16 vCPUs (AMD EPYC).", "r²SCAN single point with independent-particle optics (12 atoms, 49 k-points, 128 bands, k·p interpolation between the k-points): 75 s on 4 vCPUs (Intel Xeon).", "Together these used 3.7 vCPU-hours."]}}